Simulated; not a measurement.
{"formula": "BaBiZnF7", "space_group": "P2_1/c", "property": "spin–orbit splittings at the band edges", "method": {"name": "r²SCAN with spin–orbit coupling", "program": "dft", "known_error": "In our tests on 11 semiconductors with no atom heavier than tellurium, r²SCAN's split-off energies were typically 5% under the measured ones (in Carrier and Wei, arXiv:cond-mat/0403409), while its gaps are usually too narrow, and its spin splittings have had only one test against measurement (Sakano et al., arXiv:1205.3005)."}, "notes": ["The bands, and so the gap, were made self-consistent with spin–orbit coupling, with no atom moved.", "The crystal has an inversion, which with time reversal keeps every level twofold, so no band's spins are split.", "Coordinates of k are in the reciprocal axes of the conventional cell.", "The remaining notes are on the crystal's structure and ground state.", "Without spin–orbit coupling, the gap in r²SCAN of a compound of Pb, Bi or Po can be far wider than the real one, as it is in PbTe and Bi₂Te₃.", "With spin–orbit coupling a gap in r²SCAN is usually too narrow, so it needn't be nearer the real one than the gap without."], "caution": "The crystal's structure or ground state is in some doubt; see the notes after the results.", "structure": {"cell": {"a": 5.61, "b": 10.95, "c": 9.645, "beta": 93.61}, "sites": [["Ba", "4e", 0.2499, 0.1564, 0.0274], ["Bi", "4e", 0.2734, 0.5766, 0.1365], ["Zn", "4e", 0.2109, 0.6485, 0.7893], ["F", "4e", -0.0002, 0.2059, 0.2761], ["F", "4e", 0.0946, 0.5513, 0.6335], ["F", "4e", 0.0833, 0.1142, 0.5912], ["F", "4e", 0.3187, 0.7289, 0.9705], ["F", "4e", 0.3518, 0.0048, 0.3865], ["F", "4e", 0.3934, 0.5173, 0.3484], ["F", "4e", 0.4843, 0.7564, 0.7244]], "relaxed_in": "r²SCAN", "starting_structure": "a calculated one from the Materials Project"}, "values": {"r²SCAN_gap_without_the_coupling_eV": 5.73, "r²SCAN_gap_with_the_coupling_eV": 4.85, "valence_top_at": "zone-boundary point k = (0.5, 0, 0)", "conduction_bottom_at": "near k = (0.38, 0.5, 0.46)", "valence_spin_splitting_meV": 0, "valence_spin_splitting_coefficient_α_eV_Å": 0, "conduction_spin_splitting_meV": 0, "conduction_spin_splitting_coefficient_α_eV_Å": 0}, "ground_state": {"method": "r²SCAN", "program": "dft", "energy_above_hull_meV_per_atom": 31, "magnetic_order": "none"}, "notes_on_the_results": {"notes": ["Without the coupling, neither edge is a threefold level that lies clear of the other bands, so no split-off energy is given.", "The remaining notes are on the crystal's structure and ground state.", "The crystal's relaxation moved far from the starting structure.", "The ground state's band edges weren't searched for again with spin–orbit coupling, so its gap with that may be too wide."]}, "run_times": {"this_property": ["r²SCAN+SOC single point with band energies (40 atoms, 20 k-points, with a search for the band edges over many further k-points): 41 s on 16 vCPUs (AMD EPYC)."]}}